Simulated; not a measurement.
{"formula": "InGeF7", "space_group": "P2_1", "property": "relaxed structure and formation energy", "method": {"name": "r²SCAN", "program": "dft", "known_error": "On oxides and halides in our tests, it missed measured formation enthalpies by 0.07 eV per atom and volumes by 1% on average. Its competing phases and elements may have used any of our builds. Put on one zero, their energies agreed within 0.13 meV per atom in nine of ten, but about one magnetic run in fifty ended in another state."}, "notes": ["The hull is built from a list of measured and predicted phases of these elements, in the same method. Most of those were relaxed by a learned potential and then loosely by DFT, which in a few left the potential's cell as it was.", "A label such as F1 counts that element's sites, in the structure's order.", "The formation energy is relative to tetragonal In, diamond Ge and F₂ molecules.", "Our list of phases has no other structure of this formula, so none was compared.", "The gap of a halide in r²SCAN is typically 25 to 35% too narrow, by our tests."], "structure": {"cell": {"a": 5.518, "b": 5.256, "c": 7.898, "beta": 106.35}, "sites": [["In", "2a", 0.1353, 0, 0.2013], ["Ge", "2a", 0.3346, 0.0118, 0.7276], ["F", "2a", 0.0542, 0.209, 0.6897], ["F", "2a", 0.0547, 0.7069, 0.0152], ["F", "2a", 0.144, 0.727, 0.7075], ["F", "2a", 0.2837, 0.0098, 0.4925], ["F", "2a", 0.3962, 0.0305, 0.9561], ["F", "2a", 0.3806, 0.3248, 0.2533], ["F", "2a", 0.484, 0.8016, 0.273]], "relaxed_in": "r²SCAN", "before_relaxation": {"source": "a guess, made by putting other elements into another crystal's structure, and relaxing or resizing it with learned potentials", "space_group": "P2_1", "cell": {"a": 5.574, "b": 5.27, "c": 7.709, "beta": 104.15}, "sites": [["In", "2a", 0.1563, 0, 0.1892], ["Ge", "2a", 0.3157, 0.0174, 0.7236], ["F", "2a", 0.061, 0.24, 0.6915], ["F", "2a", 0.0801, 0.6682, 0.0242], ["F", "2a", 0.1074, 0.7549, 0.7036], ["F", "2a", 0.2805, 0.0127, 0.4867], ["F", "2a", 0.3709, 0.0357, 0.96], ["F", "2a", 0.4135, 0.3141, 0.2535], ["F", "2a", 0.4875, 0.7913, 0.2737]]}}, "values": {"formation_energy_eV_per_atom": -2.69, "energy_above_hull_meV_per_atom": 0, "cohesive_energy_eV_per_atom": 4.07, "band_gap_eV": 4.29, "gap_is_direct": true, "least_direct_gap_eV": 4.29, "density_g_per_cm3": 4.84, "volume_Å3_per_atom": 12.21, "magnetic_order": "none", "dimensions_of_bonding": 3, "is_polar": true, "nearest_neighbours_Å": {"Ge–F": 1.74, "In–F": 2.05}, "neighbours": {"In": "8 F (7 at 2.05 to 2.22 and 1 at 2.72 Å)", "Ge": "6 F at 1.74 to 1.82 Å [GeF₆ octahedron, angles 86 to 94°]", "F1, F3, F4, F6 and F7": "1 Ge at 1.80 to 1.82 Å and 1 In at 2.12 to 2.22 Å (Ge–F–In 145 to 168°)", "F2": "2 In at 2.05 and 2.09 Å (159° apart)", "F5": "1 Ge at 1.74 Å and 1 In at 2.72 Å (Ge–F–In 138°)"}, "shortest_distances_of_other_pairs_Å": {"In–Ge": 3.8}, "lowest_mixture_of_other_formulas": [{"formula": "GeF4", "space_group": "Cmce", "share_of_atoms": 0.556, "formation_energy_eV_per_atom": -2.532, "structure_is_from": "our own calculations"}, {"formula": "InF3", "space_group": "R-3c", "share_of_atoms": 0.444, "formation_energy_eV_per_atom": -2.804, "structure_is_from": "the Materials Project"}], "energy_above_that_mixture_meV_per_atom": -37}, "notes_on_the_results": {"notes": ["DFT reaches this structure both by itself and after a learned potential has taken the relaxation's first steps. No distortion of lower symmetry was looked for, except any that an order of spins or orbitals brings, so the crystal may be unstable against one.", "Through its 8 F, In shares corners with 2 In and 6 Ge. Through its 6 F, Ge shares corners with 6 In.", "The GeF₄ in the mixture lies 4 meV per atom below a measured form, which is in space group I-43m (COD 1530188).", "No moments survive from a start with parallel spins.", "The band gap is direct, at Γ."]}, "run_times": {"relaxation_and_ground_state": ["The learned potential PET-MAD, first guess at the structure, which DFT may not use (18 atoms): 18 s on 4 vCPUs (AMD EPYC).", "r²SCAN single point, 2 runs (18 atoms, 48 k-points, spin-polarised): 27 to 28 s each on 4 vCPUs (AMD EPYC).", "r²SCAN single point (18 atoms, 180 k-points): 12 s on 16 vCPUs (AMD EPYC).", "r²SCAN relaxation (18 atoms, 48 k-points, 7 steps): 12 s on 16 vCPUs (AMD EPYC).", "r²SCAN relaxation (18 atoms, 30 k-points, 7 steps): 24 s on 4 vCPUs (AMD EPYC).", "r²SCAN single point with band energies (18 atoms, 48 k-points, bands at 98 k-points): 18 s on 16 vCPUs (AMD EPYC).", "r²SCAN single point with band energies (18 atoms, 48 k-points, bands at 5 k-points): 15 s on 4 vCPUs (AMD EPYC).", "Together these used 19 vCPU-minutes."]}}